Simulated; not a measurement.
{"formula": "Ca3Pt2Sn4", "space_group": "C2/m", "property": "optical response and colour of a metal", "method": {"name": "r²SCAN", "program": "dft", "known_error": "In our tests on 21 metals, its reflectance near 633 nm missed the measured one by 4 percentage points in the median, but by 19 to 28 in copper, TiN and AuAl₂, and in an earlier test by 38 in VN."}, "notes": ["The spectrum is that of independent particles, without local fields or spin–orbit coupling. The free electrons' damping isn't calculated, but taken as 0.1 eV. The transitions between bands are smeared by 0.1 eV, and their lifetimes, which would smooth peaks and dips, are left out.", "A reflectance is a flat surface's at normal incidence, and the colour is that of its mirror reflection in daylight. They and ε are means over polarisations. The film is free-standing and has that mean ε, and the sunlight is AM1.5G. The sphere is far smaller than the wavelength, and a value for a range is a mean over photon energy. The dip is the lowest clear local minimum from 390 to 750 nm, and its place is only rough.", "The lowest plasmon is taken as the first energy at which ε₁ rises through zero with an ε₂ under 2, or under 5 if that zero is sharp. The strongest peak of energy loss can lie far higher. Over 8 eV ε₁ often grazes zero, so the plasmon can be many eV wide, and another zero could have counted. Its energy hasn't been tested against measurement."], "structure": {"cell": {"a": 11.034, "b": 4.752, "c": 9.063, "beta": 107.72}, "sites": [["Ca", "2a", 0, 0, 0], ["Ca", "4i", 0.3745, 0, 0.3133], ["Pt", "4i", 0.3389, 0, 0.669], ["Sn", "4i", 0.1105, 0, 0.4238], ["Sn", "4i", 0.2873, 0, 0.9305]], "relaxed_in": "r²SCAN", "starting_structure": "a calculated one from the Alexandria database"}, "values": {"unscreened_plasma_energy_of_free_electrons_eV": 3.13, "least_unscreened_plasma_energy_over_polarisations_eV": 2.8, "polarisation_of_plasmon_and_onset": "in the direction in which the crystal conducts best", "lowest_plasmon_eV": 12.23, "interband_onset_eV": null, "reflectance_percent": {"450 nm": 50, "550 nm": 43, "633 nm": 48, "650 nm": 49}, "permittivity_at_633_nm": {"ε1": 0.3, "ε2": 13}, "dip_in_reflectance": {"wavelength_nm": 550, "reflectance_percent": 43}, "interband_ε2": {"0.5 eV": 41, "0.75 eV": 39, "1 eV": 30, "1.25 eV": 25, "1.5 eV": 20, "2 eV": 13, "3 eV": 14, "5 eV": 6.6}, "colour_CIELAB": {"L*": 73, "a*": 4, "b*": -6, "C*": 7}, "sunlight_absorbed_by_an_opaque_piece_percent": 47, "daylight_through_a_10_nm_film_percent": 32, "width_of_hyperbolic_range_eV": 0.0, "absorption_of_a_small_sphere_in_water_um2_per_um3": {"400 to 700 nm": 16, "700 to 1350 nm": 6.2}, "mean_interband_ε2_from_800_to_2500_nm": 31}, "ground_state": {"method": "r²SCAN", "program": "dft", "energy_above_hull_meV_per_atom": 46, "magnetic_order": "none"}, "notes_on_the_results": {"notes": ["The free electrons' plasma energy is 3.13 eV (3.6 along b, 2.9 at 5° from c and 2.8 nearly perpendicular to the bc plane). The plasmon is given for light polarised in the direction in which the crystal conducts best. That polarisation's ε₁ first rises through zero at 0.52 eV, but with an ε₂ of 58 that is too damped to count as a plasmon. The lowest zero that is sharp, or has little loss, is the plasmon at 12.23 eV.", "Up to 8 eV, the mean ε₂ of the transitions between bands has a local peak of 16 at 2.7 eV. For light polarised in the direction in which the crystal conducts best, the ε₂ of the transitions between bands is already over 1 at 0.3 eV, the lowest energy that is looked at, so no onset is given. A clear window, in which it stays under 1 just above the plasmon, is looked for only where the plasmon lies under 5 eV.", "At 633 nm, by axis, ε is −2.7 + 15i along b, −2.0 + 14i at 31° from c and 5.7 + 12i at 49° from a. Depending on the polarisation, the reflectance runs from 39 to 53%, a contrast of 13 points by the unrounded values.", "The absorption of a small sphere of it in water has no strong, clear peak between 0.5 and 5 eV, but rises to 73 μm² per μm³ by 5 eV. The sphere's plasmon needs ε₁ near −3.5 and a small ε₂.", "From 3.46 eV to 5.87 eV, ε₁ is negative for one polarisation and positive for another, and that is the widest of several such stretches. But to count as hyperbolic it has to be larger in size than ε₂ in both, and no such range is 0.05 eV wide. Within that stretch it comes nearest at 4.68 eV, where ε is −2.2 + 6.8i at 16° from c and 1.9 + 6.2i at 34° from a."]}, "run_times": {"this_property": ["r²SCAN single point with independent-particle optics (9 atoms, 288 k-points, 144-point k-mesh for the optics, 150 bands, k·p interpolation between the k-points): 1.8 min on 4 vCPUs (AMD EPYC)."]}}